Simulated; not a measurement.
{"formula": "HgIn4P4S", "space_group": "R3m", "property": "Seebeck coefficient against doping and temperature", "of": {"carriers": "holes"}, "method": {"name": "Boltzmann equation at a constant relaxation time, on r²SCAN's bands with spin–orbit coupling and without rVV10", "program": "The DFT code and BoltzTraP2 26.3.1", "known_error": "In our tests on 18 doped crystals with gaps under 1 eV in r²SCAN, it missed 76 measured coefficients by 24 μV/K in the median, and nine in ten by under 100. Our checks add no k-points between the lines that a note describes, so a value can occasionally be off by several times what they show, above all where many bands cross near an edge, as in a supercell."}, "notes": ["Each mass is that of one parabolic band with as many holes and the same conductivity or Seebeck coefficient. Those are of the holes alone, and count the undoped crystal's own among them.", "The values without an axis are for grains of all orientations side by side.", "While one sign of carrier conducts, the coefficient depends on how the relaxation time changes with energy, and not on its length. The second set of values has scattering in proportion to the density of states, which in doped crystals missed measurements by more, nearly always falling short, and sometimes had the wrong sign.", "Doping only moves the Fermi level in the static crystal's bands, which is crude at 10²¹ per cm³. Phonon drag and polarons are left out, and whether the crystal can be so doped or so heated isn't calculated.", "The remaining notes are on the crystal's structure and ground state.", "Without spin–orbit coupling, a narrow gap in r²SCAN+rVV10 of a compound of Sb, Te, Hg or Tl can be too wide as well as too narrow."], "caution": "Some of these results are doubtful; see the notes after them.", "values": {"net_doping_per_cm3": [1e+18, 1e+19, 1e+20, 1e+21], "seebeck_coefficient_microvolt_per_K": {"300 K": [467, 278, 124, 47], "600 K": [589, 394, 212, 89], "900 K": [460, 463, 276, 124]}, "seebeck_coefficient_with_scattering_by_density_of_states_microvolt_per_K": {"300 K": [358, 178, 72, 21], "600 K": [479, 302, 138, 45], "900 K": [-427, 297, 193, 69]}, "seebeck_coefficient_by_axis_microvolt_per_K": {"a": {"300 K": [467, 278, 122, 44], "600 K": [583, 387, 203, 83], "900 K": [497, 453, 265, 118]}, "c": {"300 K": [467, 278, 146, 58], "600 K": [651, 458, 283, 110], "900 K": [282, 526, 339, 145]}}, "conductivity_over_relaxation_time_1e18_per_ohm_m_s": {"300 K": [0.044, 0.42, 3.6, 31], "600 K": [0.036, 0.36, 3.4, 31], "900 K": [0.041, 0.33, 3.3, 31]}, "conductivity_over_relaxation_time_by_axis_1e18_per_ohm_m_s": {"a": {"300 K": [0.061, 0.58, 5.0, 37], "600 K": [0.049, 0.48, 4.5, 37], "900 K": [0.05, 0.43, 4.2, 36]}, "c": {"300 K": [0.01, 0.1, 0.81, 21], "600 K": [0.011, 0.11, 1.1, 21], "900 K": [0.021, 0.14, 1.5, 21]}}, "undoped_seebeck_coefficient_microvolt_per_K": {"600 K": -500, "900 K": -324}, "undoped_seebeck_coefficient_with_scattering_by_density_of_states_microvolt_per_K": {"600 K": -629, "900 K": -409}, "undoped_seebeck_coefficient_by_axis_microvolt_per_K": {"a": {"600 K": -432, "900 K": -277}, "c": {"600 K": -640, "900 K": -419}}, "undoped_conductivity_over_relaxation_time_1e18_per_ohm_m_s": {"600 K": 0.002, "900 K": 0.044}, "undoped_conductivity_over_relaxation_time_by_axis_1e18_per_ohm_m_s": {"a": {"600 K": 0.002, "900 K": 0.044}, "c": {"600 K": 0.002, "900 K": 0.045}}, "undoped_carriers_of_each_sign_per_cm3": {"600 K": 6500000000000000.0, "900 K": 1.6e+17}, "fermi_level_below_the_valence_band_top_eV": {"300 K": [-0.07, 0.0, 0.08, 0.3], "600 K": [-0.21, -0.09, 0.05, 0.29], "900 K": [-0.38, -0.2, -0.01, 0.27]}, "conductivity_mass_in_electron_masses": {"300 K": [0.64, 0.67, 0.78, 0.9], "600 K": [0.78, 0.79, 0.83, 0.9], "900 K": [0.84, 0.84, 0.86, 0.91]}, "seebeck_mass_in_electron_masses": {"300 K": [0.81, 0.86, 1.0, 1.6], "600 K": [1.1, 1.1, 1.1, 1.6], "900 K": [1.2, 1.2, 1.3, 1.6]}, "highest_power_factor_over_relaxation_time_1e10_W_per_m_K2_s": {"300 K": 7.0, "600 K": 25, "900 K": 48}, "doping_at_that_power_factor_per_cm3": {"300 K": 1e+21, "600 K": 1e+21, "900 K": 1e+21}, "seebeck_coefficient_at_that_power_factor_microvolt_per_K": {"300 K": 47, "600 K": 89, "900 K": 124}, "with_a_coefficient_of_at_least_100_microvolt_per_K": {"highest_power_factor_over_relaxation_time_1e10_W_per_m_K2_s": {"300 K": 5.5, "600 K": 24}, "doping_at_that_power_factor_per_cm3": {"300 K": 9e+19, "600 K": 8e+20}, "seebeck_coefficient_at_that_power_factor_microvolt_per_K": {"300 K": 128, "600 K": 100}}, "gap_of_these_bands_eV": 0.76}, "structure": {"cell": {"a": 4.158, "c": 51.099}, "sites": [["Hg", "3a", 0, 0, 0], ["In", "3a", 0, 0, 0.1974], ["In", "3a", 0, 0, 0.3976], ["In", "3a", 0, 0, 0.5969], ["In", "3a", 0, 0, 0.7975], ["P", "3a", 0, 0, 0.0481], ["P", "3a", 0, 0, 0.2474], ["P", "3a", 0, 0, 0.4477], ["P", "3a", 0, 0, 0.8475], ["S", "3a", 0, 0, 0.6455]], "relaxed_in": "r²SCAN+rVV10", "starting_structure": "a calculated one, made by putting other elements into a structure from the Materials Project or the Crystallography Open Database and relaxing it with the learned potential PET-OMat"}, "ground_state": {"method": "r²SCAN+rVV10", "program": "dft", "energy_above_hull_meV_per_atom": 26, "magnetic_order": "none"}, "notes_on_the_results": {"notes": ["The undoped crystal's own electrons and holes change the coefficient by 10 μV/K or more up to 10¹⁸ per cm³ at 900 K, and the second set's often at heavier doping and lower temperature too. Those values hang on the gap, and on giving electrons and holes the same relaxation time. r²SCAN usually makes a gap too narrow. HSE06 gives these bands a gap of 1.16 eV.", "The bands have a gap of 0.76 eV, against a gap of 0.80 eV without spin–orbit coupling.", "The sums count the calculated bands' states within 1.2 eV of the band edges, with BoltzTraP2's limit on the Fermi function's argument (fd._FD_XMAX) set to 60. For the second set, our script finds the mean squared velocity at each energy in bins of 0.005 meV, on up to eight randomly shifted k-meshes.", "BoltzTraP2 interpolated the bands from 824 k-points that symmetry leaves distinct, and misses further points near the edges by about 1 meV. The crystal's lattice planes lie up to 17.0 Å apart, so each k-point near a band edge was put on a line of 16 across the zone, at right angles to those planes. As a check, the sums were repeated with lines of half as many, and with a Fourier series that is smoother from one line to the next, each time with other random shifts. That changes the given tables of Seebeck coefficients and conductivities by 2% or less, with a coefficient's size taken as at least 86 μV/K and at most 500.", "The undoped values hang on the gap, and the coefficient above all on the assumption that electrons and holes have the same relaxation time. At 600 K they hold only for a perfect crystal, since a real one's defects can outnumber so few carriers. At 300 K so few carriers cross the gap that they aren't given.", "The highest power factor is sought among the dopings of 10¹⁷ to 10²¹ per cm³ that give the coefficient the carriers' own sign, and leave the Fermi level within 0.5 eV of the gap. At 300, 600 and 900 K it is still rising at one of those limits. At 300 and 600 K its coefficient is under 100 μV/K in size, so the carriers' own conduction of heat would leave a poor thermoelectric."]}, "run_times": {"this_property": ["r²SCAN single point, 2 runs (10 atoms): 12 s (49 k-points) and 19 s (196 k-points) on 4 vCPUs (AMD EPYC).", "r²SCAN single point with band energies, 2 runs (10 atoms, 121 k-points): 11 s (bands at 3 k-points) and 28 s (bands at 72 k-points) on 4 vCPUs (AMD EPYC).", "r²SCAN+SOC single point with band energies, 7 runs (10 atoms, 100 k-points): from 16 s (bands at 12 k-points) to 2.6 min (bands at 237 k-points) on 16 vCPUs, summing to 8.2 min.", "BoltzTraP2, band interpolation and Boltzmann transport, 3 runs (10 atoms, 28 bands): from 54 s (424 irreducible k-points) to 84 s (824 irreducible k-points) on 4 vCPUs (Intel Xeon), summing to 3.3 min.", "Together these used 2.5 vCPU-hours."]}}